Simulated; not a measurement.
{"material": "amorphous Ta₀.₉Al₀.₁O₂.₄ on GaN", "family": "amorphous insulators on GaN and silicon carbide", "design": {"channel": "GaN", "host": "Ta", "guest": "Al", "share": 0.1, "nitrogen": 0}, "what": "one periodic stack of amorphous Ta₀.₉Al₀.₁O₂.₄ and GaN(0001), with two interfaces", "formula": "Al3Ga120Ta27H18N120O81", "method": "Quenched from the melt with the learned potential PET-MAD, and partly relaxed in r²SCAN with the channel's inner planes held. The barriers use this stack's line-up, HSE06 edges for the channel, and dielectric-dependent PBE0 edges for the vibrating glass. The channel is two mirrored halves, whose backs are capped with hydrogen and face each other across a gap.", "check_against_measurements": {"summary": "Barriers for holes were compared with 18 photoemission values from three groups, mostly of simple oxides on GaN. A change of insulator within one group's values was 0.63 eV off, against 1.03 eV for predicting no change, but among the metal oxides alone it was hardly better than predicting no change. Barriers for electrons failed the same check (1.6 eV off, no better than no change), and oxynitrides, the interface's own dipole and the other properties are unchecked.", "properties": {"barrier for holes": {"bar": "missed, with an error in a change of 0.63 eV, where 0.5 was allowed and predicting no change gives 1.03", "least_change_taken_as_resolved": "0.65 eV"}}, "failed": {"barrier for electrons": "an error in a change of 1.63 eV, against a bar of 0.50 and 1.60 for predicting no change"}}, "known_limit": "Against 12 measured cases on GaN and SiC, ten of this method's conduction edges were within about 0.8 eV, as often high as low. MgO's was about 3 eV too low, and that of an oxide of Al and Ti 1.5 eV too high. So a change in the barrier for electrons between insulators was no better than predicting none.", "caveats": ["By our own rule, a cell is partly crystallised if its cations' strongest Bragg peak is over half a perfect crystal's. Glassy ones have 0.15 to 0.4 of it, and some lie between.", "The hybrid's gaps of these glasses can miss those of real films by about 2 eV either way. Silica's is 9.9 eV against a measured 8.9 (Afanas'ev and Stesmans, 2000), and MgO's barriers on GaN are 2.3 eV for holes and 0.1 for electrons, against a measured 1.2 and 2.8 (Supardan and colleagues, 2019)."], "against_photoemission": "This very pair wasn't compared. In the check's Ta₂O₅ on GaN, the insulator's conduction edge over the channel's valence edge is 0.78 eV above one group's measured value, and the barrier for holes is 0.44 eV above one group's measured value. This design may miss by another amount.", "quench_ps": 13.8, "partly_crystallised": false, "strongest_bragg_peak_of_the_cations": 0.372, "barriers_ev": {"electrons": 1.264, "holes": 1.327}, "r2scan_gap_at_one_k_point_ev": 2.343, "largest_force_left_ev_angstrom": 0.156, "structure_from_learned_potential": {"lattice_angstrom": [[9.567, 5.524, 0.0], [-9.567, 5.524, 0.0], [0.0, 0.0, 46.769]], "sites_fractional": [["Ga", 0.9966, 0.5001, 0.6009], ["Ga", 0.1623, 0.8385, 0.5982], ["Ga", 0.9971, 0.9978, 0.6001], ["Ga", 0.1601, 0.3316, 0.5992], ["Ga", 0.3245, 0.6609, 0.602], ["Ga", 0.3324, 0.1707, 0.6017], ["Ga", 0.4952, 0.4996, 0.5983], ["Ga", 0.662, 0.8315, 0.6001], ["Ga", 0.4949, 0.9972, 0.5987], ["Ga", 0.6656, 0.329, 0.5975], ["Ga", 0.8277, 0.6623, 0.5998], ["Ga", 0.8288, 0.1666, 0.5978], ["N", 0.162, 0.6686, 0.5873], ["N", 0.3324, 0.0056, 0.5854], ["N", 0.1651, 0.1657, 0.5873], ["N", 0.3279, 0.4984, 0.5859], ["N", 0.4924, 0.8271, 0.5874], ["N", 0.4985, 0.3329, 0.5865], ["N", 0.6632, 0.6658, 0.5867], ["N", 0.83, 0.9981, 0.5857], ["N", 0.6605, 0.1605, 0.5848], ["N", 0.8325, 0.4997, 0.5855], ["N", 0.9907, 0.8298, 0.5859], ["N", 0.9949, 0.3352, 0.5857], ["Ga", 0.1662, 0.6667, 0.5449], ["Ga", 0.3337, 0.0016, 0.5442], ["Ga", 0.1668, 0.1663, 0.5449], ["Ga", 0.3324, 0.5003, 0.5444], ["Ga", 0.4987, 0.832, 0.5449], ["Ga", 0.4992, 0.3325, 0.5444], ["Ga", 0.6668, 0.667, 0.5445], ["Ga", 0.833, 0.9994, 0.5444], ["Ga", 0.6659, 0.1655, 0.5436], ["Ga", 0.8343, 0.5005, 0.5442], ["Ga", 0.9984, 0.8329, 0.5443], ["Ga", 0.9993, 0.3341, 0.5441], ["N", 0.0, 0.5, 0.5307], ["N", 0.1667, 0.8333, 0.5307], ["N", 0.0, 0.0, 0.5307], ["N", 0.1667, 0.3333, 0.5307], ["N", 0.3333, 0.6667, 0.5307], ["N", 0.3333, 0.1667, 0.5307], ["N", 0.5, 0.5, 0.5307], ["N", 0.6667, 0.8333, 0.5307], ["N", 0.5, 0.0, 0.5307], ["N", 0.6667, 0.3333, 0.5307], ["N", 0.8333, 0.6667, 0.5307], ["N", 0.8333, 0.1667, 0.5307], ["Ga", 0.0, 0.5, 0.4889], ["Ga", 0.1667, 0.8333, 0.4889], ["Ga", 0.0, 0.0, 0.4889], ["Ga", 0.1667, 0.3333, 0.4889], ["Ga", 0.3333, 0.6667, 0.4889], ["Ga", 0.3333, 0.1667, 0.4889], ["Ga", 0.5, 0.5, 0.4889], ["Ga", 0.6667, 0.8333, 0.4889], ["Ga", 0.5, 0.0, 0.4889], ["Ga", 0.6667, 0.3333, 0.4889], ["Ga", 0.8333, 0.6667, 0.4889], ["Ga", 0.8333, 0.1667, 0.4889], ["N", 0.1667, 0.6667, 0.4752], ["N", 0.3333, 1.0, 0.4752], ["N", 0.1667, 0.1667, 0.4752], ["N", 0.3333, 0.5, 0.4752], ["N", 0.5, 0.8333, 0.4752], ["N", 0.5, 0.3333, 0.4752], ["N", 0.6667, 0.6667, 0.4752], ["N", 0.8333, 1.0, 0.4752], ["N", 0.6667, 0.1667, 0.4752], ["N", 0.8333, 0.5, 0.4752], ["N", 0.0, 0.8333, 0.4752], ["N", 1.0, 0.3333, 0.4752], ["Ga", 0.1667, 0.6667, 0.4333], ["Ga", 0.3333, 1.0, 0.4333], ["Ga", 0.1667, 0.1667, 0.4333], ["Ga", 0.3333, 0.5, 0.4333], ["Ga", 0.5, 0.8333, 0.4333], ["Ga", 0.5, 0.3333, 0.4333], ["Ga", 0.6667, 0.6667, 0.4333], ["Ga", 0.8333, 1.0, 0.4333], ["Ga", 0.6667, 0.1667, 0.4333], ["Ga", 0.8333, 0.5, 0.4333], ["Ga", 0.0, 0.8333, 0.4333], ["Ga", 1.0, 0.3333, 0.4333], ["N", 0.0, 0.5, 0.4196], ["N", 0.1667, 0.8333, 0.4196], ["N", 0.0, 0.0, 0.4196], ["N", 0.1667, 0.3333, 0.4196], ["N", 0.3333, 0.6667, 0.4196], ["N", 0.3333, 0.1667, 0.4196], ["N", 0.5, 0.5, 0.4196], ["N", 0.6667, 0.8333, 0.4196], ["N", 0.5, 0.0, 0.4196], ["N", 0.6667, 0.3333, 0.4196], ["N", 0.8333, 0.6667, 0.4196], ["N", 0.8333, 0.1667, 0.4196], ["Ga", 0.0, 0.5, 0.3778], ["Ga", 0.1667, 0.8333, 0.3778], ["Ga", 0.0, 0.0, 0.3778], ["Ga", 0.1667, 0.3333, 0.3778], ["Ga", 0.3333, 0.6667, 0.3778], ["Ga", 0.3333, 0.1667, 0.3778], ["Ga", 0.5, 0.5, 0.3778], ["Ga", 0.6667, 0.8333, 0.3778], ["Ga", 0.5, 0.0, 0.3778], ["Ga", 0.6667, 0.3333, 0.3778], ["Ga", 0.8333, 0.6667, 0.3778], ["Ga", 0.8333, 0.1667, 0.3778], ["N", 0.1667, 0.6667, 0.3641], ["N", 0.3333, 1.0, 0.3641], ["N", 0.1667, 0.1667, 0.3641], ["N", 0.3333, 0.5, 0.3641], ["N", 0.5, 0.8333, 0.3641], ["N", 0.5, 0.3333, 0.3641], ["N", 0.6667, 0.6667, 0.3641], ["N", 0.8333, 1.0, 0.3641], ["N", 0.6667, 0.1667, 0.3641], ["N", 0.8333, 0.5, 0.3641], ["N", 0.0, 0.8333, 0.3641], ["N", 1.0, 0.3333, 0.3641], ["H", 0.3333, 1.0, 0.3423], ["H", 0.1667, 0.1667, 0.3423], ["H", 0.3333, 0.5, 0.3423], ["H", 0.5, 0.8333, 0.3423], ["H", 0.6667, 0.6667, 0.3423], ["H", 0.6667, 0.1667, 0.3423], ["H", 0.8333, 0.5, 0.3423], ["H", 0.0, 0.8333, 0.3423], ["H", 1.0, 0.3333, 0.3423], ["Ga", 0.0064, 0.5022, 0.0012], ["Ga", 0.1697, 0.8338, 0.0005], ["Ga", 0.0062, 0.0073, 0.0001], ["Ga", 0.1729, 0.3377, 0.0023], ["Ga", 0.336, 0.6719, 0.0005], ["Ga", 0.3354, 0.1699, 0.0002], ["Ga", 0.5019, 0.504, 0.0023], ["Ga", 0.6673, 0.8373, 0.9991], ["Ga", 0.4994, 0.9997, 0.9987], ["Ga", 0.6696, 0.3374, 0.9988], ["Ga", 0.8386, 0.6722, 0.0009], ["Ga", 0.8381, 0.172, 0.9998], ["N", 0.1701, 0.6686, 0.0151], ["N", 0.3354, 0.0025, 0.0133], ["N", 0.1711, 0.1707, 0.0154], ["N", 0.3384, 0.5071, 0.0149], ["N", 0.5025, 0.8369, 0.0142], ["N", 0.504, 0.3369, 0.0138], ["N", 0.6707, 0.6724, 0.0138], ["N", 0.8352, 0.0028, 0.0127], ["N", 0.6669, 0.1692, 0.0121], ["N", 0.8373, 0.5027, 0.0132], ["N", 0.0037, 0.8382, 0.0134], ["N", 0.0042, 0.3355, 0.0149], ["Ga", 0.1674, 0.6668, 0.056], ["Ga", 0.3339, 0.0003, 0.0551], ["Ga", 0.1673, 0.167, 0.0561], ["Ga", 0.3339, 0.5013, 0.0561], ["Ga", 0.5003, 0.8338, 0.0554], ["Ga", 0.5005, 0.3333, 0.0554], ["Ga", 0.6674, 0.6682, 0.0555], ["Ga", 0.8335, 0.0004, 0.0548], ["Ga", 0.6663, 0.1668, 0.0546], ["Ga", 0.8337, 0.4999, 0.0552], ["Ga", 0.0009, 0.8343, 0.0553], ["Ga", 0.0004, 0.3334, 0.0559], ["N", 0.0, 0.5, 0.0692], ["N", 0.1667, 0.8333, 0.0692], ["N", 0.0, 0.0, 0.0692], ["N", 0.1667, 0.3333, 0.0692], ["N", 0.3333, 0.6667, 0.0692], ["N", 0.3333, 0.1667, 0.0692], ["N", 0.5, 0.5, 0.0692], ["N", 0.6667, 0.8333, 0.0692], ["N", 0.5, 0.0, 0.0692], ["N", 0.6667, 0.3333, 0.0692], ["N", 0.8333, 0.6667, 0.0692], ["N", 0.8333, 0.1667, 0.0692], ["Ga", 0.0, 0.5, 0.1111], ["Ga", 0.1667, 0.8333, 0.1111], ["Ga", 0.0, 0.0, 0.1111], ["Ga", 0.1667, 0.3333, 0.1111], ["Ga", 0.3333, 0.6667, 0.1111], ["Ga", 0.3333, 0.1667, 0.1111], ["Ga", 0.5, 0.5, 0.1111], ["Ga", 0.6667, 0.8333, 0.1111], ["Ga", 0.5, 0.0, 0.1111], ["Ga", 0.6667, 0.3333, 0.1111], ["Ga", 0.8333, 0.6667, 0.1111], ["Ga", 0.8333, 0.1667, 0.1111], ["N", 0.1667, 0.6667, 0.1248], ["N", 0.3333, 1.0, 0.1248], ["N", 0.1667, 0.1667, 0.1248], ["N", 0.3333, 0.5, 0.1248], ["N", 0.5, 0.8333, 0.1248], ["N", 0.5, 0.3333, 0.1248], ["N", 0.6667, 0.6667, 0.1248], ["N", 0.8333, 1.0, 0.1248], ["N", 0.6667, 0.1667, 0.1248], ["N", 0.8333, 0.5, 0.1248], ["N", 0.0, 0.8333, 0.1248], ["N", 1.0, 0.3333, 0.1248], ["Ga", 0.1667, 0.6667, 0.1666], ["Ga", 0.3333, 1.0, 0.1666], ["Ga", 0.1667, 0.1667, 0.1666], ["Ga", 0.3333, 0.5, 0.1666], ["Ga", 0.5, 0.8333, 0.1666], ["Ga", 0.5, 0.3333, 0.1666], ["Ga", 0.6667, 0.6667, 0.1666], ["Ga", 0.8333, 1.0, 0.1666], ["Ga", 0.6667, 0.1667, 0.1666], ["Ga", 0.8333, 0.5, 0.1666], ["Ga", 0.0, 0.8333, 0.1666], ["Ga", 1.0, 0.3333, 0.1666], ["N", 0.0, 0.5, 0.1803], ["N", 0.1667, 0.8333, 0.1803], ["N", 0.0, 0.0, 0.1803], ["N", 0.1667, 0.3333, 0.1803], ["N", 0.3333, 0.6667, 0.1803], ["N", 0.3333, 0.1667, 0.1803], ["N", 0.5, 0.5, 0.1803], ["N", 0.6667, 0.8333, 0.1803], ["N", 0.5, 0.0, 0.1803], ["N", 0.6667, 0.3333, 0.1803], ["N", 0.8333, 0.6667, 0.1803], ["N", 0.8333, 0.1667, 0.1803], ["Ga", 0.0, 0.5, 0.2221], ["Ga", 0.1667, 0.8333, 0.2221], ["Ga", 0.0, 0.0, 0.2221], ["Ga", 0.1667, 0.3333, 0.2221], ["Ga", 0.3333, 0.6667, 0.2221], ["Ga", 0.3333, 0.1667, 0.2221], ["Ga", 0.5, 0.5, 0.2221], ["Ga", 0.6667, 0.8333, 0.2221], ["Ga", 0.5, 0.0, 0.2221], ["Ga", 0.6667, 0.3333, 0.2221], ["Ga", 0.8333, 0.6667, 0.2221], ["Ga", 0.8333, 0.1667, 0.2221], ["N", 0.1667, 0.6667, 0.2358], ["N", 0.3333, 1.0, 0.2358], ["N", 0.1667, 0.1667, 0.2358], ["N", 0.3333, 0.5, 0.2358], ["N", 0.5, 0.8333, 0.2358], ["N", 0.5, 0.3333, 0.2358], ["N", 0.6667, 0.6667, 0.2358], ["N", 0.8333, 1.0, 0.2358], ["N", 0.6667, 0.1667, 0.2358], ["N", 0.8333, 0.5, 0.2358], ["N", 0.0, 0.8333, 0.2358], ["N", 1.0, 0.3333, 0.2358], ["H", 0.3333, 1.0, 0.2576], ["H", 0.1667, 0.1667, 0.2576], ["H", 0.3333, 0.5, 0.2576], ["H", 0.5, 0.8333, 0.2576], ["H", 0.6667, 0.6667, 0.2576], ["H", 0.6667, 0.1667, 0.2576], ["H", 0.8333, 0.5, 0.2576], ["H", 0.0, 0.8333, 0.2576], ["H", 1.0, 0.3333, 0.2576], ["O", 0.7597, 0.8801, 0.7908], ["Ta", 0.0404, 0.9818, 0.8741], ["O", 0.4617, 0.9881, 0.638], ["O", 0.3282, 0.1799, 0.9616], ["O", 0.4855, 0.9662, 0.9599], ["O", 0.2166, 0.5957, 0.6977], ["O", 0.4195, 0.812, 0.7784], ["O", 0.6472, 0.4194, 0.735], ["O", 0.6423, 0.8409, 0.96], ["O", 0.2244, 0.839, 0.6829], ["O", 0.7341, 0.0518, 0.7435], ["Ta", 0.7512, 0.6145, 0.8623], ["O", 0.7648, 0.2213, 0.8556], ["Ta", 0.8235, 0.0045, 0.6549], ["O", 0.9627, 0.4844, 0.9115], ["O", 0.7997, 0.6883, 0.8232], ["Ta", 0.1851, 0.1738, 0.9384], ["O", 0.4092, 0.2927, 0.8292], ["O", 0.1614, 0.9098, 0.8606], ["O", 0.8415, 0.0456, 0.694], ["O", 0.3422, 0.3536, 0.9174], ["O", 0.2263, 0.0905, 0.7888], ["Ta", 0.4491, 0.4757, 0.82], ["O", 0.514, 0.1226, 0.7477], ["O", 0.9402, 0.2055, 0.8037], ["O", 0.1397, 0.5349, 0.8021], ["O", 0.4117, 0.0937, 0.6922], ["Ta", 0.2455, 0.7602, 0.7155], ["O", 0.1274, 0.3324, 0.6373], ["O", 0.8646, 0.2196, 0.9621], ["Al", 0.2355, 0.1898, 0.8185], ["O", 0.6118, 0.9661, 0.9041], ["O", 0.9762, 0.0029, 0.6395], ["O", 0.3167, 0.7845, 0.9102], ["O", 0.1554, 0.0555, 0.9062], ["O", 0.6722, 0.8435, 0.6399], ["O", 0.4399, 0.853, 0.7237], ["O", 0.1865, 0.5077, 0.9205], ["O", 0.206, 0.3567, 0.9636], ["O", 0.2742, 0.6157, 0.6399], ["Ta", 0.5407, 0.5205, 0.7334], ["O", 0.1658, 0.9051, 0.6343], ["O", 0.2378, 0.9105, 0.7408], ["O", 0.2607, 0.3848, 0.6843], ["O", 0.5373, 0.5567, 0.6948], ["Al", 0.2455, 0.3342, 0.7217], ["O", 0.8375, 0.5807, 0.771], ["O", 0.6005, 0.3715, 0.678], ["O", 0.0403, 0.0478, 0.9623], ["O", 0.07, 0.6078, 0.8622], ["Ta", 0.9154, 0.4046, 0.8718], ["Ta", 0.4341, 0.3848, 0.6706], ["O", 0.6954, 0.5485, 0.9034], ["Ta", 0.1465, 0.468, 0.6635], ["Ta", 0.5569, 0.2361, 0.7132], ["O", 0.9057, 0.0417, 0.8846], ["Ta", 0.3247, 0.0008, 0.6572], ["O", 0.9637, 0.8483, 0.7711], ["O", 0.351, 0.1897, 0.6442], ["O", 0.623, 0.0539, 0.7939], ["O", 0.5732, 0.5341, 0.7893], ["Ta", 0.8843, 0.5123, 0.7385], ["O", 0.6686, 0.3722, 0.9592], ["O", 0.7045, 0.3242, 0.6353], ["Ta", 0.67, 0.5239, 0.9426], ["O", 0.4748, 0.4829, 0.6376], ["O", 0.235, 0.3489, 0.8115], ["O", 0.39, 0.2983, 0.7145], ["O", 0.866, 0.5348, 0.6982], ["O", 0.8149, 0.1466, 0.637], ["O", 0.3368, 0.7991, 0.8454], ["O", 0.7166, 0.9681, 0.8438], ["O", 0.0612, 0.2328, 0.9207], ["O", 0.849, 0.2463, 0.903], ["Ta", 0.1422, 0.6674, 0.9343], ["O", 0.8004, 0.4781, 0.8574], ["O", 0.814, 0.6208, 0.6395], ["O", 0.0741, 0.6463, 0.7386], ["O", 0.0405, 0.3691, 0.8524], ["O", 0.8815, 0.7951, 0.8754], ["Ta", 0.9862, 0.3378, 0.9342], ["O", 0.4866, 0.6669, 0.9167], ["Ta", 0.7716, 0.039, 0.807], ["Ta", 0.3474, 0.5059, 0.9341], ["O", 0.7099, 0.2225, 0.7039], ["O", 0.186, 0.8062, 0.8004], ["O", 0.8184, 0.6662, 0.9611], ["O", 0.0675, 0.2367, 0.7307], ["O", 0.9884, 0.4983, 0.6432], ["Ta", 0.2043, 0.7786, 0.8745], ["O", 0.359, 0.4727, 0.7448], ["O", 0.5121, 0.5205, 0.9615], ["O", 0.0332, 0.5038, 0.9622], ["O", 0.9803, 0.3401, 0.6882], ["O", 0.6791, 0.6934, 0.7466], ["Ta", 0.7582, 0.0746, 0.8789], ["O", 0.0769, 0.7474, 0.9083], ["O", 0.5633, 0.5537, 0.8531], ["O", 0.4003, 0.6197, 0.8203], ["O", 0.1593, 0.7909, 0.9628], ["Al", 0.0848, 0.3663, 0.8159], ["Ta", 0.5498, 0.9783, 0.7549], ["Ta", 0.809, 0.4754, 0.659], ["O", 0.3425, 0.6747, 0.9603], ["Ta", 0.7769, 0.7108, 0.7837], ["O", 0.8883, 0.3506, 0.7456], ["Ta", 0.154, 0.9117, 0.7747], ["Ta", 0.5081, 0.8433, 0.9359], ["O", 0.0971, 0.0952, 0.8421], ["Ta", 0.8933, 0.2108, 0.7179], ["Ta", 0.2989, 0.709, 0.8088]]}, "structure_after_r2scan": {"lattice_angstrom": [[9.567, 5.524, 0.0], [-9.567, 5.524, 0.0], [0.0, 0.0, 46.769]], "sites_fractional": [["Ga", 0.9989, 0.4998, 0.6006], ["Ga", 0.1646, 0.8339, 0.5989], ["Ga", 0.9994, 0.9991, 0.5997], ["Ga", 0.1632, 0.3317, 0.5997], ["Ga", 0.3273, 0.6619, 0.6017], ["Ga", 0.332, 0.1658, 0.5998], ["Ga", 0.4976, 0.4998, 0.6011], ["Ga", 0.6643, 0.8317, 0.6006], ["Ga", 0.4963, 0.9966, 0.5992], ["Ga", 0.6669, 0.3296, 0.5987], ["Ga", 0.831, 0.6629, 0.6001], ["Ga", 0.8307, 0.1668, 0.5977], ["N", 0.1639, 0.6656, 0.5866], ["N", 0.3323, 0.0005, 0.5849], ["N", 0.1654, 0.1662, 0.5865], ["N", 0.332, 0.4984, 0.5866], ["N", 0.4955, 0.8277, 0.5873], ["N", 0.5003, 0.3343, 0.5872], ["N", 0.6653, 0.6652, 0.5873], ["N", 0.8314, 0.998, 0.5856], ["N", 0.6621, 0.1618, 0.5852], ["N", 0.834, 0.4993, 0.5857], ["N", 0.9951, 0.8308, 0.5865], ["N", 0.9978, 0.3347, 0.5858], ["Ga", 0.1664, 0.6664, 0.5448], ["Ga", 0.3334, 0.0004, 0.5441], ["Ga", 0.1666, 0.1667, 0.5446], ["Ga", 0.3334, 0.5001, 0.5449], ["Ga", 0.4992, 0.8322, 0.5451], ["Ga", 0.4999, 0.3337, 0.5449], ["Ga", 0.6666, 0.6666, 0.545], ["Ga", 0.833, 0.9993, 0.5443], ["Ga", 0.6657, 0.1658, 0.5439], ["Ga", 0.8342, 0.5003, 0.5443], ["Ga", 0.9991, 0.8329, 0.5446], ["Ga", 0.0, 0.3342, 0.5443], ["N", 0.0, 0.5, 0.5307], ["N", 0.1667, 0.8333, 0.5307], ["N", 0.0, 0.0, 0.5307], ["N", 0.1667, 0.3333, 0.5307], ["N", 0.3333, 0.6667, 0.5307], ["N", 0.3333, 0.1667, 0.5307], ["N", 0.5, 0.5, 0.5307], ["N", 0.6667, 0.8333, 0.5307], ["N", 0.5, 0.0, 0.5307], ["N", 0.6667, 0.3333, 0.5307], ["N", 0.8333, 0.6667, 0.5307], ["N", 0.8333, 0.1667, 0.5307], ["Ga", 0.0, 0.5, 0.4889], ["Ga", 0.1667, 0.8333, 0.4889], ["Ga", 0.0, 0.0, 0.4889], ["Ga", 0.1667, 0.3333, 0.4889], ["Ga", 0.3333, 0.6667, 0.4889], ["Ga", 0.3333, 0.1667, 0.4889], ["Ga", 0.5, 0.5, 0.4889], ["Ga", 0.6667, 0.8333, 0.4889], ["Ga", 0.5, 0.0, 0.4889], ["Ga", 0.6667, 0.3333, 0.4889], ["Ga", 0.8333, 0.6667, 0.4889], ["Ga", 0.8333, 0.1667, 0.4889], ["N", 0.1667, 0.6667, 0.4752], ["N", 0.3333, 1.0, 0.4752], ["N", 0.1667, 0.1667, 0.4752], ["N", 0.3333, 0.5, 0.4752], ["N", 0.5, 0.8333, 0.4752], ["N", 0.5, 0.3333, 0.4752], ["N", 0.6667, 0.6667, 0.4752], ["N", 0.8333, 1.0, 0.4752], ["N", 0.6667, 0.1667, 0.4752], ["N", 0.8333, 0.5, 0.4752], ["N", 0.0, 0.8333, 0.4752], ["N", 1.0, 0.3333, 0.4752], ["Ga", 0.1667, 0.6667, 0.4333], ["Ga", 0.3333, 1.0, 0.4333], ["Ga", 0.1667, 0.1667, 0.4333], ["Ga", 0.3333, 0.5, 0.4333], ["Ga", 0.5, 0.8333, 0.4333], ["Ga", 0.5, 0.3333, 0.4333], ["Ga", 0.6667, 0.6667, 0.4333], ["Ga", 0.8333, 1.0, 0.4333], ["Ga", 0.6667, 0.1667, 0.4333], ["Ga", 0.8333, 0.5, 0.4333], ["Ga", 0.0, 0.8333, 0.4333], ["Ga", 1.0, 0.3333, 0.4333], ["N", 0.0, 0.5, 0.4196], ["N", 0.1667, 0.8333, 0.4196], ["N", 0.0, 0.0, 0.4196], ["N", 0.1667, 0.3333, 0.4196], ["N", 0.3333, 0.6667, 0.4196], ["N", 0.3333, 0.1667, 0.4196], ["N", 0.5, 0.5, 0.4196], ["N", 0.6667, 0.8333, 0.4196], ["N", 0.5, 0.0, 0.4196], ["N", 0.6667, 0.3333, 0.4196], ["N", 0.8333, 0.6667, 0.4196], ["N", 0.8333, 0.1667, 0.4196], ["Ga", 0.0, 0.5, 0.3778], ["Ga", 0.1667, 0.8333, 0.3778], ["Ga", 0.0, 0.0, 0.3778], ["Ga", 0.1667, 0.3333, 0.3778], ["Ga", 0.3333, 0.6667, 0.3778], ["Ga", 0.3333, 0.1667, 0.3778], ["Ga", 0.5, 0.5, 0.3778], ["Ga", 0.6667, 0.8333, 0.3778], ["Ga", 0.5, 0.0, 0.3778], ["Ga", 0.6667, 0.3333, 0.3778], ["Ga", 0.8333, 0.6667, 0.3778], ["Ga", 0.8333, 0.1667, 0.3778], ["N", 0.1667, 0.6667, 0.3641], ["N", 0.3333, 1.0, 0.3641], ["N", 0.1667, 0.1667, 0.3641], ["N", 0.3333, 0.5, 0.3641], ["N", 0.5, 0.8333, 0.3641], ["N", 0.5, 0.3333, 0.3641], ["N", 0.6667, 0.6667, 0.3641], ["N", 0.8333, 1.0, 0.3641], ["N", 0.6667, 0.1667, 0.3641], ["N", 0.8333, 0.5, 0.3641], ["N", 0.0, 0.8333, 0.3641], ["N", 1.0, 0.3333, 0.3641], ["H", 0.3333, 1.0, 0.3423], ["H", 0.1667, 0.1667, 0.3423], ["H", 0.3333, 0.5, 0.3423], ["H", 0.5, 0.8333, 0.3423], ["H", 0.6667, 0.6667, 0.3423], ["H", 0.6667, 0.1667, 0.3423], ["H", 0.8333, 0.5, 0.3423], ["H", 0.0, 0.8333, 0.3423], ["H", 1.0, 0.3333, 0.3423], ["Ga", 0.0046, 0.4998, 0.0004], ["Ga", 0.1689, 0.8322, 0.0005], ["Ga", 0.0045, 0.0053, 0.9999], ["Ga", 0.1708, 0.3349, 0.0019], ["Ga", 0.3352, 0.6696, 0.0007], ["Ga", 0.3343, 0.1683, 0.0003], ["Ga", 0.5016, 0.5019, 0.0022], ["Ga", 0.6667, 0.8353, 0.9994], ["Ga", 0.4987, 0.9976, 0.9985], ["Ga", 0.6684, 0.3353, 0.9989], ["Ga", 0.8362, 0.6694, 0.0003], ["Ga", 0.8374, 0.1707, 0.9988], ["N", 0.1684, 0.6658, 0.0147], ["N", 0.3348, 0.0008, 0.0131], ["N", 0.1697, 0.1688, 0.0152], ["N", 0.3371, 0.5042, 0.0144], ["N", 0.5013, 0.8348, 0.0143], ["N", 0.5031, 0.335, 0.0138], ["N", 0.6698, 0.6701, 0.0138], ["N", 0.8345, 0.0022, 0.0126], ["N", 0.6668, 0.1674, 0.0118], ["N", 0.8367, 0.5012, 0.0129], ["N", 0.0021, 0.8357, 0.0129], ["N", 0.0028, 0.3339, 0.0143], ["Ga", 0.1669, 0.6663, 0.0558], ["Ga", 0.3339, 0.0001, 0.0551], ["Ga", 0.1671, 0.1668, 0.056], ["Ga", 0.3336, 0.5008, 0.056], ["Ga", 0.5002, 0.8337, 0.0555], ["Ga", 0.5004, 0.3331, 0.0555], ["Ga", 0.6674, 0.6679, 0.0555], ["Ga", 0.8335, 0.0005, 0.0548], ["Ga", 0.6664, 0.1665, 0.0545], ["Ga", 0.8338, 0.5, 0.0551], ["Ga", 0.0004, 0.8339, 0.0552], ["Ga", 0.0002, 0.3333, 0.0556], ["N", 0.0, 0.5, 0.0692], ["N", 0.1667, 0.8333, 0.0692], ["N", 0.0, 0.0, 0.0692], ["N", 0.1667, 0.3333, 0.0692], ["N", 0.3333, 0.6667, 0.0692], ["N", 0.3333, 0.1667, 0.0692], ["N", 0.5, 0.5, 0.0692], ["N", 0.6667, 0.8333, 0.0692], ["N", 0.5, 0.0, 0.0692], ["N", 0.6667, 0.3333, 0.0692], ["N", 0.8333, 0.6667, 0.0692], ["N", 0.8333, 0.1667, 0.0692], ["Ga", 0.0, 0.5, 0.1111], ["Ga", 0.1667, 0.8333, 0.1111], ["Ga", 0.0, 0.0, 0.1111], ["Ga", 0.1667, 0.3333, 0.1111], ["Ga", 0.3333, 0.6667, 0.1111], ["Ga", 0.3333, 0.1667, 0.1111], ["Ga", 0.5, 0.5, 0.1111], ["Ga", 0.6667, 0.8333, 0.1111], ["Ga", 0.5, 0.0, 0.1111], ["Ga", 0.6667, 0.3333, 0.1111], ["Ga", 0.8333, 0.6667, 0.1111], ["Ga", 0.8333, 0.1667, 0.1111], ["N", 0.1667, 0.6667, 0.1248], ["N", 0.3333, 1.0, 0.1248], ["N", 0.1667, 0.1667, 0.1248], ["N", 0.3333, 0.5, 0.1248], ["N", 0.5, 0.8333, 0.1248], ["N", 0.5, 0.3333, 0.1248], ["N", 0.6667, 0.6667, 0.1248], ["N", 0.8333, 1.0, 0.1248], ["N", 0.6667, 0.1667, 0.1248], ["N", 0.8333, 0.5, 0.1248], ["N", 0.0, 0.8333, 0.1248], ["N", 1.0, 0.3333, 0.1248], ["Ga", 0.1667, 0.6667, 0.1666], ["Ga", 0.3333, 1.0, 0.1666], ["Ga", 0.1667, 0.1667, 0.1666], ["Ga", 0.3333, 0.5, 0.1666], ["Ga", 0.5, 0.8333, 0.1666], ["Ga", 0.5, 0.3333, 0.1666], ["Ga", 0.6667, 0.6667, 0.1666], ["Ga", 0.8333, 1.0, 0.1666], ["Ga", 0.6667, 0.1667, 0.1666], ["Ga", 0.8333, 0.5, 0.1666], ["Ga", 0.0, 0.8333, 0.1666], ["Ga", 1.0, 0.3333, 0.1666], ["N", 0.0, 0.5, 0.1803], ["N", 0.1667, 0.8333, 0.1803], ["N", 0.0, 0.0, 0.1803], ["N", 0.1667, 0.3333, 0.1803], ["N", 0.3333, 0.6667, 0.1803], ["N", 0.3333, 0.1667, 0.1803], ["N", 0.5, 0.5, 0.1803], ["N", 0.6667, 0.8333, 0.1803], ["N", 0.5, 0.0, 0.1803], ["N", 0.6667, 0.3333, 0.1803], ["N", 0.8333, 0.6667, 0.1803], ["N", 0.8333, 0.1667, 0.1803], ["Ga", 0.0, 0.5, 0.2221], ["Ga", 0.1667, 0.8333, 0.2221], ["Ga", 0.0, 0.0, 0.2221], ["Ga", 0.1667, 0.3333, 0.2221], ["Ga", 0.3333, 0.6667, 0.2221], ["Ga", 0.3333, 0.1667, 0.2221], ["Ga", 0.5, 0.5, 0.2221], ["Ga", 0.6667, 0.8333, 0.2221], ["Ga", 0.5, 0.0, 0.2221], ["Ga", 0.6667, 0.3333, 0.2221], ["Ga", 0.8333, 0.6667, 0.2221], ["Ga", 0.8333, 0.1667, 0.2221], ["N", 0.1667, 0.6667, 0.2358], ["N", 0.3333, 1.0, 0.2358], ["N", 0.1667, 0.1667, 0.2358], ["N", 0.3333, 0.5, 0.2358], ["N", 0.5, 0.8333, 0.2358], ["N", 0.5, 0.3333, 0.2358], ["N", 0.6667, 0.6667, 0.2358], ["N", 0.8333, 1.0, 0.2358], ["N", 0.6667, 0.1667, 0.2358], ["N", 0.8333, 0.5, 0.2358], ["N", 0.0, 0.8333, 0.2358], ["N", 1.0, 0.3333, 0.2358], ["H", 0.3333, 1.0, 0.2576], ["H", 0.1667, 0.1667, 0.2576], ["H", 0.3333, 0.5, 0.2576], ["H", 0.5, 0.8333, 0.2576], ["H", 0.6667, 0.6667, 0.2576], ["H", 0.6667, 0.1667, 0.2576], ["H", 0.8333, 0.5, 0.2576], ["H", 0.0, 0.8333, 0.2576], ["H", 1.0, 0.3333, 0.2576], ["O", 0.8003, 0.9149, 0.7968], ["Ta", 0.0407, 0.9498, 0.8759], ["O", 0.4712, 0.9883, 0.6384], ["O", 0.3237, 0.1751, 0.9616], ["O", 0.4846, 0.9605, 0.9599], ["O", 0.2167, 0.6071, 0.6978], ["O", 0.4345, 0.8034, 0.7796], ["O", 0.6658, 0.436, 0.7351], ["O", 0.6407, 0.8319, 0.9604], ["O", 0.2348, 0.8674, 0.69], ["O", 0.732, 0.0658, 0.7414], ["Ta", 0.7536, 0.5837, 0.8611], ["O", 0.7932, 0.1845, 0.8493], ["Ta", 0.8335, 0.0102, 0.655], ["O", 0.9569, 0.4623, 0.9081], ["O", 0.8004, 0.676, 0.8226], ["Ta", 0.1798, 0.1625, 0.9379], ["O", 0.3907, 0.2601, 0.8377], ["O", 0.1803, 0.9014, 0.8614], ["O", 0.8531, 0.0579, 0.6939], ["O", 0.3391, 0.3451, 0.917], ["O", 0.246, 0.0572, 0.7961], ["Ta", 0.4395, 0.4327, 0.8205], ["O", 0.5412, 0.1485, 0.7461], ["O", 0.9418, 0.2131, 0.801], ["O", 0.1608, 0.5208, 0.7982], ["O", 0.432, 0.1184, 0.6897], ["Ta", 0.2622, 0.77, 0.7175], ["O", 0.1406, 0.3399, 0.6381], ["O", 0.8631, 0.2114, 0.9605], ["Al", 0.2264, 0.1542, 0.8229], ["O", 0.6118, 0.9531, 0.9055], ["O", 0.984, 0.0051, 0.6392], ["O", 0.3205, 0.7757, 0.9102], ["O", 0.1565, 0.0378, 0.9076], ["O", 0.6806, 0.8501, 0.6402], ["O", 0.4605, 0.8554, 0.7225], ["O", 0.1844, 0.5003, 0.9204], ["O", 0.1958, 0.3476, 0.9628], ["O", 0.2837, 0.6254, 0.64], ["Ta", 0.5395, 0.5113, 0.7458], ["O", 0.173, 0.8608, 0.6371], ["O", 0.3096, 0.9236, 0.75], ["O", 0.2819, 0.4152, 0.6861], ["O", 0.569, 0.6018, 0.7052], ["Al", 0.2525, 0.351, 0.7223], ["O", 0.8477, 0.6027, 0.7708], ["O", 0.6178, 0.4041, 0.6792], ["O", 0.0341, 0.0397, 0.9617], ["O", 0.0625, 0.5945, 0.8606], ["Ta", 0.924, 0.3867, 0.8688], ["Ta", 0.4794, 0.462, 0.6789], ["O", 0.6984, 0.5302, 0.9024], ["Ta", 0.1548, 0.4775, 0.6632], ["Ta", 0.5744, 0.2536, 0.7117], ["O", 0.8974, 0.9965, 0.8888], ["Ta", 0.3304, 0.0003, 0.6567], ["O", 0.9964, 0.8698, 0.7707], ["O", 0.3331, 0.1555, 0.6392], ["O", 0.6272, 0.0522, 0.7939], ["O", 0.5236, 0.4395, 0.7856], ["Ta", 0.8957, 0.5328, 0.7388], ["O", 0.6659, 0.3648, 0.9591], ["O", 0.7086, 0.3307, 0.6366], ["Ta", 0.6653, 0.513, 0.9417], ["O", 0.4957, 0.5109, 0.6408], ["O", 0.2303, 0.3119, 0.8111], ["O", 0.411, 0.3291, 0.7164], ["O", 0.8867, 0.5548, 0.6985], ["O", 0.8273, 0.1524, 0.6368], ["O", 0.3431, 0.7671, 0.8468], ["O", 0.6979, 0.9326, 0.8464], ["O", 0.0612, 0.2242, 0.9184], ["O", 0.8496, 0.2276, 0.8988], ["Ta", 0.1477, 0.6637, 0.9354], ["O", 0.791, 0.4384, 0.8543], ["O", 0.8251, 0.6249, 0.6397], ["O", 0.0884, 0.6857, 0.7417], ["O", 0.0615, 0.3682, 0.8502], ["O", 0.892, 0.7628, 0.8743], ["Ta", 0.9842, 0.3279, 0.9322], ["O", 0.4857, 0.6564, 0.9174], ["Ta", 0.775, 0.0601, 0.8132], ["Ta", 0.3448, 0.4957, 0.9343], ["O", 0.7292, 0.2467, 0.7004], ["O", 0.1866, 0.7729, 0.8035], ["O", 0.8111, 0.6567, 0.9604], ["O", 0.0747, 0.2469, 0.7302], ["O", 0.9961, 0.5008, 0.6425], ["Ta", 0.2092, 0.7587, 0.8738], ["O", 0.3563, 0.4792, 0.7476], ["O", 0.5073, 0.5093, 0.9615], ["O", 0.0256, 0.4974, 0.9608], ["O", 0.9915, 0.3492, 0.6876], ["O", 0.664, 0.6928, 0.76], ["Ta", 0.7614, 0.0398, 0.8799], ["O", 0.0794, 0.7314, 0.9078], ["O", 0.57, 0.5244, 0.8516], ["O", 0.4104, 0.5889, 0.8189], ["O", 0.1616, 0.79, 0.9626], ["Al", 0.0964, 0.3558, 0.8134], ["Ta", 0.5494, 0.9852, 0.7544], ["Ta", 0.8196, 0.4816, 0.66], ["O", 0.3373, 0.6676, 0.9603], ["Ta", 0.8164, 0.7539, 0.7863], ["O", 0.905, 0.373, 0.7444], ["Ta", 0.1756, 0.8892, 0.7776], ["Ta", 0.5067, 0.8348, 0.9367], ["O", 0.0762, 0.0591, 0.8436], ["Ta", 0.9001, 0.2221, 0.7176], ["Ta", 0.3169, 0.6904, 0.8085]]}, "definitions": "The barrier for holes is the channel's valence edge less the insulator's, and that for electrons is the insulator's conduction edge less the channel's. By our own rule, the glass's valence edge passes over one filled level for every 20 anions, which in oxides usually puts it 0.2 to 0.7 eV under the highest, and with nitrogen can put it further. Its conduction edge passes over up to as many empty levels that are spread over fewer than ten atoms.", "run_times": ["r²SCAN and HSE06 on the channel's crystal (4 atoms): 11 s on 16 vCPUs (Intel Xeon).", "melt, quench and vibrations of the glass with PET-MAD, 6 runs (102 atoms): 797 to 1,451 s each on 4 vCPUs (AMD EPYC, Intel Xeon).", "r²SCAN relaxation of the glass in the DFT code, 6 runs (102 atoms): 92 to 294 s each on 16 vCPUs (AMD EPYC).", "levels of the glass in the DFT code, once with HSE06 and twice with dielectric-dependent PBE0, 6 runs (102 atoms): 207 to 438 s each on 16 vCPUs (AMD EPYC, Intel Xeon).", "melt and quench of the insulator on the channel with PET-MAD, 10 runs (279 atoms): 1,148 to 1,778 s each on 16 vCPUs (AMD EPYC, Intel Xeon).", "r²SCAN relaxation of the stack in the DFT code, 10 runs (369 atoms): 401 to 1,709 s each on 16 vCPUs (AMD EPYC, Intel Xeon)."]}